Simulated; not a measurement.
{"formula": "Cs3CaPb2Cl9", "space_group": "P-3m1", "property": "refractive index and optical absorption", "method": {"name": "r²SCAN with spin–orbit coupling, by independent particles, with the shift that would give HSE06's gap without the coupling, and without excitons, local fields or phonons", "program": "dft", "known_error": "In our tests it missed 15 measured gaps of compounds of Tl, Pb or Bi by 0.4 eV on average, mostly too low, and eight refractive indices were 4% too high."}, "notes": ["Each transition is smeared by 0.1 eV, which limits how well an onset is placed.", "In our tests on five halides of Tl or Pb, HSE06's gap with the coupling was 0.4 to 1.0 eV narrower than the measured one.", "The remaining notes are on the crystal's structure and ground state.", "Without spin–orbit coupling, the gap in r²SCAN+rVV10 of a halide of Tl or Pb is typically about 10% too narrow.", "With spin–orbit coupling a gap in r²SCAN+rVV10 is usually too narrow, so it needn't be nearer the real one than the gap without."], "values": {"refractive_index_at_long_wavelengths": 1.82, "electronic_permittivity": 3.33, "refractive_index_at_589_nm": 1.89, "birefringence_at_long_wavelengths": 0.001, "birefringence_at_589_nm": 0.001, "abbe_number": 16, "onset_of_direct_absorption_at_1_per_μm_eV": 3.25, "onset_above_band_gap_eV": 0.02, "onset_of_direct_absorption_at_10_per_μm_eV": 4.0, "direct_absorption_at_589_nm_per_μm": 0, "efficiency_of_an_ideal_solar_cell_0.5_μm_thick_by_direct_absorption_percent": 2.5}, "structure": {"cell": {"a": 7.839, "c": 9.601}, "sites": [["Cs", "1a", 0, 0, 0], ["Cs", "2d", "1/3", "2/3", 0.3343], ["Ca", "1b", 0, 0, 0.5], ["Pb", "2d", "1/3", "2/3", 0.8267], ["Cl", "3e", 0.5, 0, 0], ["Cl", "6i", 0.1613, 0.8387, 0.6608]], "relaxed_in": "r²SCAN+rVV10", "starting_structure": "a calculated one from the Alexandria database"}, "ground_state": {"method": "r²SCAN+rVV10", "program": "dft", "energy_above_hull_meV_per_atom": 23, "magnetic_order": "none"}, "notes_on_the_results": {"notes": ["Every transition is moved up by 0.42 eV, which without the coupling would make the least direct gap 4.24 eV, as in HSE06. The coupling narrows r²SCAN's least direct gap by 1.01 eV, to 2.81 eV, which the shift makes 3.23 eV. It narrows r²SCAN's band gap by 1.01 eV, and the same change turns the 4.24 eV in HSE06 into 3.23 eV.", "The polarisations' onsets lie close together: their spread, from where one reaches 1 per μm to where all do, is 0.01 eV.", "Up to 10 eV, the mean ε₂, smoothed by 0.1 eV, has 5 peaks, of which the lowest in energy and the most prominent are 1.2 at 4.3 eV, 2.7 at 4.9 eV, 2.8 at 5.6 eV and 3.2 at 8.1 eV.", "Without the coupling, by the same functional and shift, absorption would reach 1 per μm at 4.30 eV, which is 0.06 eV above its band gap of 4.24 eV; the spread between polarisations would be 0.16 eV; the index at 589 nm would be 1.85; the Abbe number would be 22.6; a film's efficiency would be 0.0%."]}, "run_times": {"this_property": ["r²SCAN single point, 2 runs (15 atoms): 13 s (18 k-points) and 15 s (100 k-points) on 4 vCPUs (Intel Xeon).", "r²SCAN single point with band energies (15 atoms, 18 k-points, bands at 44 k-points): 10 s on 16 vCPUs (Intel Xeon).", "r²SCAN single point with band energies (15 atoms, 18 k-points, bands at 3 k-points): 8 s on 4 vCPUs (Intel Xeon).", "HSE06 single point with band energies (15 atoms, 18 k-points, bands at 1 k-point): 15 s on 16 vCPUs (Intel Xeon).", "r²SCAN+SOC single point with band energies (15 atoms, 18 k-points, with a search for the band edges over many further k-points): 13 s on 16 vCPUs (Intel Xeon).", "r²SCAN+SOC single point with independent-particle optics (15 atoms, 4×4×4 k-mesh, 12×12×12 k-mesh for the optics, 314 bands): 13 min on 16 vCPUs (Intel Xeon).", "r²SCAN single point with independent-particle optics (15 atoms, 4×4×4 k-mesh, 12×12×12 k-mesh for the optics, 157 bands): 46 s on 16 vCPUs (Intel Xeon).", "r²SCAN single point with independent-particle optics (15 atoms, 36 k-points, 157 bands, k·p interpolation between the k-points): 58 s on 4 vCPUs (Intel Xeon).", "Together these used 4.0 vCPU-hours."]}}